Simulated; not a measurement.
{"formula": "Fr3P2Cl9", "space_group": "P-3m1", "property": "electric field gradients and quadrupole couplings", "method": {"name": "r²SCAN+rVV10", "program": "dft", "known_error": "In our tests on 74 crystals, 83 quadrupole couplings of various elements lay typically 10% from the measured ones, and within 25% four times in five, though small ones can be far off."}, "notes": ["The gradients are for atoms at rest. Vzz is the tensor's principal value of largest size. A coupling is the size of eQVzz/h, for the isotope's tabulated quadrupole moment Q (Stone, IAEA, INDC(NDS)-0833, 2021). A site's number counts its element's sites in the structure's order.", "We haven't compared a gradient at Fr1 and Fr2 with measurement, so the known error doesn't cover it.", "The values leave out spin–orbit coupling.", "The remaining notes are on the crystal's structure and ground state.", "Nearly all the compounds of Fr from which the hull is built are copies of like elements' compounds, so a missing competing phase is likelier than usual.", "The gap of a halide in r²SCAN+rVV10 is typically 25 to 35% too narrow, by our tests."], "structure": {"cell": {"a": 7.374, "c": 8.892}, "sites": [["Fr", "1a", 0, 0, 0], ["Fr", "2d", "1/3", "2/3", 0.3158], ["P", "2d", "1/3", "2/3", 0.8121], ["Cl", "3e", 0.5, 0, 0], ["Cl", "6i", 0.1872, 0.8128, 0.6766]], "relaxed_in": "r²SCAN+rVV10", "starting_structure": "a guess, made by putting other elements into another crystal's structure, with its cell estimated from like compounds, by learned potentials and a fit to DFT's volumes"}, "values": {"sites": {"Fr1": {"Vzz_1e21_V_per_m2": 11.6, "asymmetry": 0.0}, "Fr2": {"Vzz_1e21_V_per_m2": -7.81, "asymmetry": 0.0}, "P": {"Vzz_1e21_V_per_m2": -3.59, "asymmetry": 0.0}, "Cl1": {"Vzz_1e21_V_per_m2": 13.4, "asymmetry": 0.03, "Vzz_axis": "towards a neighbouring P", "isotope": "35Cl", "quadrupole_coupling_size_MHz": 26.4, "highest_NQR_line_MHz": 13.2}, "Cl2": {"Vzz_1e21_V_per_m2": 21.5, "asymmetry": 0.02, "Vzz_axis": "towards a neighbouring P", "isotope": "35Cl", "quadrupole_coupling_size_MHz": 42.6, "highest_NQR_line_MHz": 21.3}}}, "ground_state": {"method": "r²SCAN+rVV10", "program": "dft", "energy_above_hull_meV_per_atom": 0, "magnetic_order": "none"}, "notes_on_the_results": {"notes": ["By Löwdin's projections, Cl1's p orbital along the axis of Vzz holds 1.67 electrons, and the two across it 1.95 each on average; Cl2's p orbital along the axis of Vzz holds 1.52 electrons, and the two across it 1.94 each on average. These counts move charge from anions to cations, so they compare only between sites with like neighbours, and to about 0.03 electron. In our tests such counts followed large changes of a gradient, but not always those of about 10%."]}, "run_times": {"this_property": ["r²SCAN+rVV10 single point with electric field gradients (14 atoms, 5×5×5 k-mesh): 40 s on 4 vCPUs (Intel Xeon).", "r²SCAN+rVV10 single point (14 atoms, 5×5×5 k-mesh): 43 s on 4 vCPUs (Intel Xeon).", "Together these used 5.5 vCPU-minutes."]}}